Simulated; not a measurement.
{"formula": "Sc3HfRu4", "space_group": "R-3m", "property": "electric field gradients and quadrupole couplings", "method": {"name": "r²SCAN", "program": "dft", "known_error": "In our tests on 74 crystals, 83 quadrupole couplings of various elements lay typically 10% from the measured ones, and within 25% four times in five, though small ones can be far off."}, "notes": ["The gradients are for atoms at rest. Vzz is the tensor's principal value of largest size. A coupling is the size of eQVzz/h, for the isotope's tabulated quadrupole moment Q (Stone, IAEA, INDC(NDS)-0833, 2021). A site's number counts its element's sites in the structure's order.", "Spin–orbit coupling is left out, which can move the gradients at and beside Hf. In our tests it moved some heavy elements' by next to nothing, and Bi's in Bi₂Se₃ by over half."], "caution": "Some of these results are doubtful; see the notes after them.", "structure": {"cell": {"a": 4.528, "c": 22.141}, "sites": [["Sc", "3a", 0, 0, 0], ["Sc", "6c", 0, 0, 0.2513], ["Hf", "3b", 0, 0, 0.5], ["Ru", "6c", 0, 0, 0.1261], ["Ru", "6c", 0, 0, 0.3763]], "relaxed_in": "r²SCAN", "starting_structure": "a calculated one from the Alexandria database"}, "values": {"sites": {"Sc1": {"Vzz_1e21_V_per_m2": -0.03}, "Sc2": {"Vzz_1e21_V_per_m2": 0.03}, "Hf": {"Vzz_1e21_V_per_m2": 0.61, "asymmetry": 0.0, "isotope": "177Hf", "quadrupole_coupling_size_MHz": 49.4, "highest_NQR_line_MHz": 10.6}, "Ru1": {"Vzz_1e21_V_per_m2": 0.16, "asymmetry": 0.0, "isotope": "101Ru", "quadrupole_coupling_size_MHz": 1.76, "highest_NQR_line_MHz": 0.529}, "Ru2": {"Vzz_1e21_V_per_m2": 0.39, "asymmetry": 0.0, "isotope": "101Ru", "quadrupole_coupling_size_MHz": 4.29, "highest_NQR_line_MHz": 1.29}}}, "ground_state": {"method": "r²SCAN", "program": "dft", "energy_above_hull_meV_per_atom": 0, "magnetic_order": "none"}, "notes_on_the_results": {"notes": ["At Sc1, a coarser mesh of k-points changes the gradient by 20%.", "At Hf, Ru1 and Ru2, a coarser mesh of k-points may change the gradient by up to a quarter, or by 0.04 × 10²¹ V/m² where it is small.", "At Sc1 the asymmetry comes out as 0.00, with Vzz along c (towards a neighbouring Ru), and 45Sc's coupling and highest NQR line as 0.139 and 0.03 MHz. Only Vzz is given as a value, and it shows only that the gradient is near zero, since in a metal so small a one may be mostly the k-mesh's noise.", "At Sc2 the asymmetry comes out as 0.00, with Vzz along c (towards a neighbouring Ru), and 45Sc's coupling and highest NQR line as 0.166 and 0.035 MHz. Only Vzz is given as a value, and it shows only that the gradient is near zero, since in a metal so small a one may be mostly the k-mesh's noise."]}, "run_times": {"this_property": ["r²SCAN single point with electric field gradients (8 atoms, 2,916 k-points): 15 s on 16 vCPUs (AMD EPYC).", "r²SCAN single point with electric field gradients (8 atoms, 1,372 k-points): 26 s on 4 vCPUs (AMD EPYC).", "Together these used 5.7 vCPU-minutes."]}}